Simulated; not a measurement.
{"formula": "Th2BeSiC", "space_group": "P2_1/m", "property": "Bader charges", "method": {"name": "r²SCAN, with Bader's analysis of the density", "program": "our DFT code", "known_error": "In our tests on over 100 crystals, our DFT code's and VASP's mean charges of an element differed by 0.01 e in the median, and by about 0.3 e at most, in perchlorates, where our DFT code's match a calculation with all the electrons."}, "notes": ["A Bader charge is not an oxidation state: in a salt it's usually smaller, and in an alloy it also counts how the atoms share the space.", "Our own script averages the atoms' charges, and gives any maximum of the density on a bond between two like atoms of a non-metal or metalloid to those atoms.", "Electrons between the atoms, as in an electride, count as an atom's unless the density has a maximum there.", "The values leave out spin–orbit coupling."], "values": {"mean_charges_e": {"Th": 1.75, "Be": 1.29, "Si": -2.34, "C": -2.44}, "mean_basin_volumes_Å3": {"Th": 23.2, "Be": 3.9, "Si": 30.5, "C": 17.6}}, "structure": {"cell": {"a": 6.407, "b": 3.864, "c": 8.393, "beta": 108.55}, "sites": [["Th", "2e", 0.2088, 0.25, 0.3909], ["Th", "2e", 0.2262, 0.25, 0.9642], ["Be", "2e", 0.543, 0.25, 0.7514], ["Si", "2e", 0.6633, 0.25, 0.2977], ["C", "2e", 0.8286, 0.25, 0.8245]], "relaxed_in": "r²SCAN", "starting_structure": "a calculated one from the Alexandria database"}, "ground_state": {"method": "r²SCAN", "program": "our DFT code", "energy_above_hull_meV_per_atom": 0, "magnetic_order": "none"}, "run_times": {"this_property": ["Our DFT code, r²SCAN single point with Bader charges (10 atoms, 432 k-points): 7 s on 16 vCPUs (AMD EPYC)."]}}